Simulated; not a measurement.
{"formula": "Cs2Sc2Bi2S", "space_group": "I4/mmm", "property": "band gap", "method": {"name": "HSE06, without phonons or spin–orbit coupling, but for the values that name the coupling", "program": "dft", "known_error": "In our tests HSE06 closed several narrow gaps, of up to 0.3 eV, and an optical one of 0.75 eV. A zero can also be false where the real crystal has a lower symmetry."}, "notes": ["The calculation keeps the crystal's symmetry, so it could miss a gap that needs orbitals or charges to order, or atoms to pair."], "caution": "The crystal's structure or ground state is in some doubt; see the notes after the results.", "values": {"band_gap_eV": 0.0, "band_gap_with_spin_orbit_eV": 0.0}, "structure": {"cell": {"a": 4.984, "c": 19.441}, "sites": [["Cs", "4e", 0, 0, 0.1816], ["Sc", "4c", 0, 0.5, 0], ["Bi", "4e", 0, 0, 0.3992], ["S", "2a", 0, 0, 0]], "relaxed_in": "r²SCAN+rVV10", "starting_structure": "a calculated one from the Alexandria database"}, "ground_state": {"method": "r²SCAN+rVV10", "program": "dft", "energy_above_hull_meV_per_atom": 0, "band_gap_eV": 0.0, "band_gap_with_spin_orbit_eV": 0.0, "magnetic_order": "none"}, "notes_on_the_results": {"notes": ["The valence and conduction bands overlap, by at least 0.29 eV.", "When HSE06 is made self-consistent with spin–orbit coupling, any gap is still under 0.05 eV.", "The remaining notes are on the crystal's structure and ground state.", "The crystal's strongest bonds, judged by their lengths, formed layers before its relaxation, and now form a three-dimensional network.", "Spin–orbit coupling takes the ground state's density of states at the Fermi level from 0.25 to 0.03 per eV per atom."]}, "run_times": {"this_property": ["HSE06 single point with band energies (7 atoms, 64 k-points, bands at 6 k-points): 26 s on 16 vCPUs (Intel Xeon).", "HSE06+SOC single point with band energies, 2 runs (7 atoms, 64 k-points, bands at 3 k-points): 3.1 to 3.2 min each on 16 vCPUs (Intel Xeon).", "Together these used 1.8 vCPU-hours."]}}